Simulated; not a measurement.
{"defect": "a dangling bond on As, backed by two Ga and one In", "passivant": "Cl", "place": "0.6 Å into the In₀.₅Ga₀.₅As from interface 1, the upper (110) face of In₀.₅Ga₀.₅As under Al₂O₃", "stack": "Al₂O₃ on In₀.₅Ga₀.₅As(110)", "series": ["one dangling bond's passivants (at H112, a dangling bond on As, backed by two Ga and one In) in a stack of Al₂O₃ on In₀.₅Ga₀.₅As(110), by the passivant", "Cl on the dangling bonds in a stack of Al₂O₃ on In₀.₅Ga₀.₅As(110)"], "model": "The clean cell has 262 atoms and is 11.8 × 12.5 Å in the plane. It repeats 18 Å of In₀.₅Ga₀.₅As and 12 Å of amorphous Al₂O₃, with no vacuum. The cell is a periodic stack of 18 Å of In₀.₅Ga₀.₅As(110), at its own r²SCAN lattice in the plane, and 12 Å of amorphous Al₂O₃, of about 3.2 g/cm³. The alloy is ordered, with In and Ga in alternate (110) planes, and Ga in the outer ones. The channel's two faces have 8 Ga–O, 4 As–Al, 2 Ga–H and 2 As–H bonds. The film has just enough oxygen to close every shell. The learned potentials NEP89 and PET-MAD melted the film and cooled it over about 110 ps, with restraints that kept the faces' chosen bonds, the layers and a small dipole, and kept it from crystallising. It was chosen from several such quenches for a clean gap and a weak field in the channel, in r²SCAN. r²SCAN made and undid 12 defects in it, to let it settle, and relaxed its atoms and its period. A real interface has many local structures, and this is only one model. Its faces' As was allowed to bond to the film's metal but not to O, which sets a large dipole. Six As and two Ga atoms there are threefold. In HSE06 the film's bands, and probably its defects' levels with them, lie 1.5 eV lower against the channel than on a cation-terminated (001) face, and the barrier for electrons is 1.2 eV in place of 2.8. Measured barriers are nearer the latter.", "method": "Plane-wave PAW DFT in our DFT code, with waves that fade out about a cutoff of 510 eV and end at 561, the one k-point (¼, ¼, ¼) and 0.01 eV of Gaussian smearing. The meta-GGA r²SCAN and the screened hybrid HSE06 each relaxed all the atoms, at a fixed lattice. The learned potential PET-MAD, which knows no charge, relaxed 11 starts of the bare defect and 40 with the passivant, and proposed their forms. Rough neutral single points, and then the relaxed states' orbitals, suggested which charges could be stable with the Fermi level between about -1.6 and 1.3 eV on HSE06's scale below. No charge past ±4 was tried, nor past ±2 in a cell that differs from the clean one only by an O atom or an added H. r²SCAN relaxed the likeliest forms, and any that were built by rule, with the charge +3, +2, +1, 0 or −1 when bare and +2, +1, 0, −1 or −2 with the passivant. In each charge that the passivated one held, it also relaxed any new form among the lowest two that another learned potential found from those forms and 32 or more distortions. For the passivated defect that search had two rounds, whose starts and forms are counted together, repeats included. The second had more and other distortions, and handed up to twice as many forms to r²SCAN. HSE06 relaxed the lowest of them, and further starts. Each charge's lowest state was then solved again with a free spin and a search for lower electronic states. A charge counts only if it stays at the defect, and its periodic images are removed by this study's own solution of Komsa and Pasquarello's model for layered dielectrics. The single points are only of the charges that HSE06 holds. So small a cell can't show a shallow level. A layer's band edges are calculated apart, in the same functional on a k-mesh, and lined up by the potential at its inner atoms. They are the bulk material's, and lack a thin layer's confinement, though a monolayer's are those of the lone sheet. A crystal's have r²SCAN's shift from spin–orbit coupling, which nothing else has, and a glass's lie in the tails of its bands. No energy has vibrations or temperature.", "known_errors": "Against 10 measured activation energies of H₂'s reaction with dangling bonds and of the H's loss, with zero-point terms, HSE06 was 0.35 eV off on average (16% of their size). That missed our marks, but beat predicting no change between like cases. The others' mean misses were: HISS 0.36 eV (17%), r²SCAN 0.39 eV (18%). At the Si and Ge of a channel, its barriers counted from H₂ in the gas were on average 0.33 eV too low (21%), and its energies to free an H atom 0.48 eV too high (18%). Some of the measured barriers count from H₂ dissolved in the oxide, which could move that first error by 0.1 eV (6%) either way. Those are all in Si, SiGe, SiC or SiO₂, and no other material's, passivant's or step's energy was checked. r²SCAN's anharmonic X–H stretches were on average 2.6% from 12 measured ones, some of them on free surfaces. That failed our check, as it did no better between like cases than predicting no change. Against 10 measured levels of dangling bonds at Si and SiC under SiO₂, HSE06 was 0.58 eV off on average (28% of the gap). That failed our check, as it did no better between like cases than predicting no change. On Si its +1/0 levels were on average 0.31 eV too low (28%), and its 0/−1 levels 0.13 eV too high (12%). On SiC those of a C adatom over a second-layer C, which may not be the measured centre, were 2.01 eV too high (62%). Against 46 measured levels of main-group defects in bulk crystals, placed in the middle of such stacks' channels, HSE06 gave a value for 43, and was 0.13 eV off on average (7% of the gap). That missed our marks, but beat predicting no change between like cases. Against 24 measured levels of transition metals placed likewise, HSE06 was 0.18 eV off on average (13% of the gap). That passed our check. Against 9 measured levels in insulators, which are less surely assigned, HSE06 gave a value for 7, and was 0.54 eV off on average (8% of the insulator's calculated gap), mostly too low. That missed our marks, but beat predicting no change between like cases. Against 36 measured valence offsets at insulators, HSE06 was 0.73 eV off on average (36% of their size), mostly too low. That missed our marks, but beat predicting no change between like cases. HSE06's isotropic hyperfine couplings were a median of 22% from 9 measured ones. That missed our marks, but beat predicting no change between like cases. This stack's HSE06 barrier for holes from In₀.₅Ga₀.₅As into amorphous Al₂O₃, as a mean over its interfaces, is 1.04 eV (39%) over one laboratory's measurement. This stack's HSE06 barrier for electrons from the valence edge of In₀.₅Ga₀.₅As into amorphous Al₂O₃, as a mean over its interfaces, is 1.63 eV (48%) under the median of 2 laboratories' measurements. A 4×4 k-mesh moved r²SCAN's formation energies of seven defects by up to 0.03 eV (about 1%) in a stack on Si that is 12 Å wide, and a Si vacancy's by 0.18 eV (about 5%) in one of 11 Å. The search for forms had one round unless the method says two, and it can miss a lower one, above all in a glass. After one round, a harder search put some charge over 0.1 eV lower in r²SCAN in 18 of 70 random defects, by 0.55 eV on average (19% of those formation energies) and up to 1.3. After two, a third round did so in 8 of 50 others, by 0.47 eV on average (23% of those formation energies) and up to 1.0. A state with fewer than two unpaired electrons had our DFT code's light search for lower electronic states, and its standard one lowered none of 180 such states. In 139 defects, VASP's r²SCAN levels on the same structures differed by 0.02 eV on average (0.8% of the first layer's HSE06 gap). In 73 cases drawn at random, a wider search from another seed found a passivated form over 0.1 eV lower in r²SCAN for 21, by up to 3.44 eV (74% of its binding energy). In 69 cases, VASP's r²SCAN binding energy on the same structures differed by 0.03 eV on average (0.5%).", "notes": ["The stack was built round an H atom at this site, so a larger passivant may have less room than one that was there as the insulator grew.", "In each charge the search preferred forms in which the passivant stays as a cap on that atom. One with other bonds can be lower.", "In HSE06's charge 0 the passivant has left the defect's own atoms, and bonds to Al250.", "In HSE06's charge −1 the passivant has left the defect's own atoms, and bonds to Al250.", "In HSE06's charge −2 the passivant has left the defect's own atoms, and bonds to Al173 and Al250.", "Where a charge has rebonded, that goes into its binding and reaction energies too.", "Bare: In HSE06's charge 0 and −1 every held start rebonded, so that the defect left the site at which it was made, or spread into the glass.", "With the passivant: In HSE06's charge 0, −1 and −2 every held start rebonded, so that the defect left the site at which it was made, or spread into the glass.", "With the passivant: The defect may have further levels in its own layer's wider gap, since a charge whose orbital lies in the bands of In₀.₅Ga₀.₅As can't be kept on it here.", "With the passivant: A level within about 1 eV of an edge of amorphous Al₂O₃ may be that of a carrier which the glass traps by itself, beside the defect.", "With the passivant: In charge −1 it lies 0.4 Å into the amorphous Al₂O₃ from interface 1, the upper (110) face of In₀.₅Ga₀.₅As under Al₂O₃.", "With the passivant: In charge −2 it lies 0.8 Å into the amorphous Al₂O₃ from interface 1, the upper (110) face of In₀.₅Ga₀.₅As under Al₂O₃."], "conventions": "Edges, levels and orbitals count from each functional's own valence edge of In₀.₅Ga₀.₅As, where that layer comes nearest to the bare defect. A built-in field makes that edge vary with depth, which moves any energy that changes the charge. A binding energy is what it takes to remove the passivant, and a reaction energy is negative where passivation gives energy off. An energy at an edge or at mid-gap has the Fermi level there in In₀.₅Ga₀.₅As, and each defect in its lowest held charge. Atoms keep their numbers in the clean stack, added ones follow those, and z runs across the layers. Each near atom is at its periodic image nearest the defect, so a bond may cross the cell's edge. An IAO charge is an atom's charge in our DFT code's intrinsic atomic orbitals.", "band_edges_eV": {"HSE06": {"In₀.₅Ga₀.₅As": {"valence": 0.0, "conduction": 0.52}, "amorphous Al₂O₃": {"valence": -4.1, "conduction": 1.33}}, "HISS": {"In₀.₅Ga₀.₅As": {"valence": 0.0, "conduction": 0.84}, "amorphous Al₂O₃": {"valence": -4.7, "conduction": 1.81}}, "TASK": {"In₀.₅Ga₀.₅As": {"valence": 0.0, "conduction": 0.83}, "amorphous Al₂O₃": {"valence": -3.77, "conduction": 2.35}}, "r²SCAN": {"In₀.₅Ga₀.₅As": {"valence": 0.0, "conduction": 0.19}, "amorphous Al₂O₃": {"valence": -3.48, "conduction": 0.89}}, "G₀W₀ from HSE06, in the bulk crystal, on HSE06's scale, with no like correction to the defect's levels": {"known_error": "G₀W₀'s edges aren't shown to be better than the hybrids'. It has no vertex terms or vibrations, its gap of Si is 1.41 eV, or 26% over the 1.12 measured at room temperature, and a start from r²SCAN made seven crystals' gaps 6 to 15% narrower.", "In₀.₅Ga₀.₅As": {"valence": -0.53, "conduction": 0.14}}}, "binding_energy_eV": {"against a free Cl atom": {"with both in charge 0": {"HSE06": 2.39, "HISS": 2.36, "r²SCAN": 2.58}, "with both in charge −1": {"HSE06": 2.14, "HISS": 2.26, "r²SCAN": 2.37}, "at the valence edge": {"HSE06": 2.39, "HISS": 2.36, "r²SCAN": 2.39}, "at mid-gap": {"HSE06": 2.14, "HISS": 2.26, "r²SCAN": 2.39}, "at the conduction edge": {"HSE06": 2.39, "HISS": 2.62, "r²SCAN": 2.49}}}, "reaction_energy_at_mid-gap_eV": {"exchanging atoms with Cl₂ molecules": {"HSE06": -0.83, "HISS": -1.06, "r²SCAN": -1.1}, "from HCl, giving off 1/2 H₂": {"HSE06": 0.15, "HISS": -0.04, "r²SCAN": -0.13}}, "effect on the gap of In₀.₅Ga₀.₅As": {"bare, it has a deep level in the gap, with a charge that has rebonded; with the passivant, it has a deep level in the gap, with a charge that has rebonded": ["HSE06", "HISS"], "bare, it has the charge −1 across the gap, as a fixed charge or an ionised acceptor; with the passivant, it has a deep level in the gap, with a charge that has rebonded": ["TASK", "r²SCAN"]}, "lowest_held_charges_as_the_Fermi_level_rises_through_that_gap": {"bare": {"HSE06": ["0", "−1"], "HISS": ["0", "−1"], "TASK": ["−1"], "r²SCAN": ["−1"]}, "passivated": {"HSE06": ["0", "−1", "−2"], "HISS": ["0", "−1", "−2"], "TASK": ["−1", "−2"], "r²SCAN": ["0", "−1", "−2"]}}, "charge_transition_levels_eV": {"bare": {"0/−1": {"HSE06": 0.0, "HISS": 0.11, "TASK": -0.17, "r²SCAN": -0.19}}, "passivated": {"0/−1": {"HSE06": 0.26, "HISS": 0.21, "TASK": -0.01, "r²SCAN": 0.01}, "−1/−2": {"HSE06": 0.26, "HISS": 0.48, "TASK": 0.01, "r²SCAN": 0.08}}}, "agreement_of_the_functionals": {"spread_of_the_binding_energy_at_mid-gap": "0.25 eV, or 12% of HSE06's binding energy", "all_give_the_reaction_with_the_elements_one_sign": true}, "bare_at_mid-gap_in_HSE06": [{"charge": "−1", "net_spin_moment_mu_B": 0, "atoms": [{"atom": "As103", "bonds_angstrom": {"Al250": 2.433, "Ga107": 2.445, "Ga104": 2.619, "In91": 2.671}, "bond_angles_degrees": [101.0, 105.5, 107.6, 110.3, 110.5, 120.6], "iao_charge": -0.26, "iao_charge_in_the_clean_stack": -0.03}, {"atom": "Al127", "bonds_angstrom": {"O248": 1.806, "O229": 1.825, "O239": 1.827, "O150": 1.846, "O200": 2.266}, "iao_charge": 1.34, "iao_charge_in_the_clean_stack": 1.31}, {"atom": "O196", "bonds_angstrom": {"Al216": 1.666, "Al149": 1.728}, "bond_angles_degrees": [126.5], "iao_charge": -0.94, "iao_charge_in_the_clean_stack": -0.91}, {"atom": "O237", "bonds_angstrom": {"Al154": 1.846, "Al205": 1.922, "Al225": 2.122}, "bond_angles_degrees": [88.9, 90.7, 168.4], "iao_charge": -0.91, "iao_charge_in_the_clean_stack": -0.92}, {"atom": "Al250", "bonds_angstrom": {"O185": 1.762, "O246": 1.8, "O211": 1.85, "As103": 2.433}, "bond_angles_degrees": [83.8, 106.4, 110.0, 115.8, 118.0, 119.8], "iao_charge": 1.12, "iao_charge_in_the_clean_stack": 1.34}], "new_bonds_angstrom": {"As103–Al250": 2.43, "Al225–O237": 2.12}, "broken_bonds_angstrom": {"Al127–O196": 2.65, "O237–Al250": 3.05}, "largest_move_of_a_host_atom_angstrom": {"within 5 Å": 1.14, "beyond": 0.42}, "included_correction_for_periodic_images_eV": 0.01}], "passivated_in_HSE06": [{"charge": "0", "net_spin_moment_mu_B": 0, "atoms": [{"atom": "Cl263", "bonds_angstrom": {"Al250": 2.256}, "iao_charge": -0.23}, {"atom": "As103", "bonds_angstrom": {"As93": 2.538, "Ga107": 2.538, "Ga104": 2.551, "In91": 2.802}, "bond_angles_degrees": [72.7, 99.1, 107.7, 108.1, 118.3, 140.8], "iao_charge": -0.05, "iao_charge_in_the_clean_stack": -0.03}, {"atom": "As93", "bonds_angstrom": {"Ga82": 2.489, "As103": 2.538, "In85": 2.629, "In88": 2.771}, "bond_angles_degrees": [101.2, 102.0, 102.1, 104.0, 118.6, 130.6], "iao_charge": -0.09, "iao_charge_in_the_clean_stack": -0.2}, {"atom": "Ga104", "bonds_angstrom": {"O113": 1.982, "O193": 2.001, "As105": 2.521, "As103": 2.551}, "bond_angles_degrees": [75.0, 89.4, 95.2, 97.8, 162.1, 163.6], "iao_charge": 0.55, "iao_charge_in_the_clean_stack": 0.46}], "new_bonds_angstrom": {"As93–As103": 2.54, "Ga104–O193": 2.0, "Al250–Cl263": 2.26}, "broken_bonds_angstrom": {"As93–Ga104": 3.02}, "largest_move_of_a_host_atom_angstrom": {"within 5 Å": 0.84, "beyond": 0.32}, "included_correction_for_periodic_images_eV": -0.03, "near_atoms_angstrom": {"Cl263": [-0.06, -0.26, 1.67], "As103": [0.06, 0.26, -1.67], "Ga104": [1.21, -1.64, -0.42], "O113": [2.61, -0.49, 0.4], "O115": [1.6, 2.24, 0.72], "Ga107": [0.77, 2.64, -1.17], "Al250": [-2.03, 0.63, 2.31], "Al243": [0.55, 2.69, 2.11], "O211": [-1.16, 2.24, 2.38], "As105": [-0.57, -3.39, -0.72], "O193": [2.05, -2.77, 1.01], "Al147": [2.83, -1.43, 1.95], "As93": [1.79, -0.75, -3.24], "O246": [-2.66, -1.05, 2.51], "O176": [2.69, 0.34, 2.69], "In91": [-2.26, 0.78, -3.15], "O199": [-0.44, -2.85, 3.1], "Al173": [0.55, -1.86, 4.11], "Al160": [1.81, 0.89, 4.15], "O254": [0.36, -0.15, 4.61], "In85": [3.68, 1.07, -3.14], "In88": [3.24, -3.1, -3.06], "Ga82": [0.55, -1.07, -5.37]}}, {"charge": "−1", "net_spin_moment_mu_B": 1, "atoms": [{"atom": "Cl263", "bonds_angstrom": {"Al250": 2.243}, "iao_charge": -0.22}, {"atom": "As103", "bonds_angstrom": {"Ga107": 2.424, "In91": 2.621, "Ga104": 2.662}, "bond_angles_degrees": [107.2, 113.3, 129.4], "iao_charge": -0.09, "iao_charge_in_the_clean_stack": -0.03}], "new_bonds_angstrom": {"Al250–Cl263": 2.24}, "largest_move_of_a_host_atom_angstrom": {"within 5 Å": 0.36, "beyond": 0.17}, "hirshfeld_spins": {"As103": 0.67}, "hyperfine_couplings_MHz": [{"atom": "As103", "isotope": "As-75", "isotropic": 54.8, "principal_values": [-176.1, -176.0, 516.5]}, {"atom": "Ga107", "isotope": "Ga-69", "isotropic": -117.5, "principal_values": [-119.5, -118.3, -114.8]}, {"atom": "As93", "isotope": "As-75", "isotropic": 54.5, "principal_values": [42.0, 43.4, 78.1]}, {"atom": "As83", "isotope": "As-75", "isotropic": 34.3, "principal_values": [18.9, 20.0, 63.9]}], "localised_orbitals": [{"eV": 1.06, "spin": "down", "filling": 0.0, "share_on_the_near_atoms": 0.68, "largest_shares": {"As103": 0.54}}], "included_correction_for_periodic_images_eV": 0.07}, {"charge": "−2", "net_spin_moment_mu_B": 0, "atoms": [{"atom": "Cl263", "bonds_angstrom": {"Al250": 2.426, "Al173": 2.553}, "bond_angles_degrees": [113.3], "iao_charge": -0.17}, {"atom": "As103", "bonds_angstrom": {"Ga107": 2.419, "Ga104": 2.545, "In91": 2.613}, "bond_angles_degrees": [99.6, 101.1, 113.7], "iao_charge": -0.25, "iao_charge_in_the_clean_stack": -0.03}], "new_bonds_angstrom": {"Al173–Cl263": 2.55, "O176–Al222": 2.05, "Al250–Cl263": 2.43}, "largest_move_of_a_host_atom_angstrom": {"within 5 Å": 0.53, "beyond": 0.24}, "included_correction_for_periodic_images_eV": 0.28}], "charges_tried_and_not_held_with_the_passivant": {"r²SCAN": {"+2": "a hole lay in the stack's own filled states, wholly or in part", "+1": "the charge or a change of bonds went elsewhere in the stack"}}, "run_times": ["r²SCAN relaxation in our DFT code, 13 runs (261 to 262 atoms): 150 to 725 s each on 16 vCPUs (AMD EPYC, Intel Xeon).", "search of the defect's forms with the learned potential PET-MAD, 3 runs (261 to 262 atoms): 161 to 275 s each on 16 vCPUs (AMD EPYC).", "r²SCAN single point with a search for lower states in our DFT code, 8 runs (261 to 262 atoms): 126 to 705 s each on 32 vCPUs (AMD EPYC, Intel Xeon).", "r²SCAN rough single points on the proposed forms in our DFT code, 2 runs (261 to 262 atoms): 68 to 178 s each on 16 vCPUs (AMD EPYC, Intel Xeon).", "r²SCAN relaxation in our DFT code, 9 runs (261 to 262 atoms): 199 to 762 s each on 32 vCPUs (AMD EPYC, Intel Xeon).", "HSE06 relaxation in our DFT code, 4 runs (261 to 262 atoms): 22 to 46 s each on one H200.", "HSE06 single point with a search for lower states in our DFT code, 3 runs (261 to 262 atoms): 59 to 65 s each on one H200.", "HISS single point with a search for lower states in our DFT code, 2 runs (261 atoms): 75 to 78 s each on one H200.", "HISS single point with a search for lower states in our DFT code, 4 runs (262 atoms): 73 to 85 s each on one H100.", "TASK single point with a search for lower states in our DFT code, 6 runs (261 to 262 atoms): 118 to 217 s each on 32 vCPUs (AMD EPYC, Intel Xeon).", "relaxations with a learned potential, and not DFT, 6 runs (262 atoms): 6 to 16 s each on one shared H100.", "HSE06 relaxation in our DFT code, 3 runs (262 atoms): 520 to 2,967 s each on 32 vCPUs (AMD EPYC, Intel Xeon).", "HSE06 single point with a search for lower states in our DFT code, 3 runs (262 atoms): 56 to 61 s each on one H100."]}